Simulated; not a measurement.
{"formula": "InAlSb2", "space_group": "R3m", "property": "point defect", "of": {"defect": "Al on In's site"}, "method": {"name": "HSE06 supercell at one k-point, with the atoms held where r²SCAN+rVV10 left them after a search in PBEsol, and corrected for its size", "program": "VASP 6.6.1, with our DFT code for the band gap and the permittivities, and pydefect 0.10.1 for the correction", "known_error": "This sort of defect wasn't checked systematically, but donors' levels deeper than 0.1 eV were 0.3 eV from measured ones on average, and anion vacancies' 0.5 eV."}, "notes": ["Charges from +2 to −2 were calculated, in a supercell of 48 atoms whose images lie 11.9 Å apart. There, at one mean-value k-point, away from Γ, VASP relaxed 15 defect structures with PBEsol, and then, with r²SCAN+rVV10, the best at each charge that the defect held. A relaxation stops, often at its first step in the second functional, once it is predicted to gain under 4 meV more in the first or 8 meV in the second, and that gain is counted. One that runs out of steps may have up to 50 meV left. The size correction (after Kumagai and Oba) uses a static permittivity of 13.6 to 13.7 by axis.", "An electron that might trap itself beside it wasn't sought. Only the nearest neighbours are listed, so longer bonds may be left out.", "The remaining notes are on the crystal's structure and ground state.", "Without spin–orbit coupling, a narrow gap in r²SCAN+rVV10 of a compound of Sb, Te, Hg or Tl can be too wide as well as too narrow.", "With spin–orbit coupling a gap in r²SCAN+rVV10 is usually too narrow, so it needn't be nearer the real one than the gap without."], "structure": {"cell": {"a": 4.48, "c": 21.959}, "sites": [["In", "3a", 0, 0, 0], ["Al", "3a", 0, 0, 0.4989], ["Sb", "3a", 0, 0, 0.1285], ["Sb", "3a", 0, 0, 0.6199]], "relaxed_in": "r²SCAN+rVV10", "starting_structure": "a calculated one from the Alexandria database"}, "values": {"host_band_gap_eV": 1.16, "stable_charges": [0], "transition_levels": []}, "ground_state": {"method": "r²SCAN+rVV10", "program": "our DFT code", "energy_above_hull_meV_per_atom": 15, "magnetic_order": "none"}, "notes_on_the_results": {"notes": ["VASP then ran HSE06 on one of the defect's structures and on the perfect cell, with the atoms held. Those are the states that were stable in r²SCAN or might become so, and the hybrid hasn't tested any other charge. The valence-band top is the perfect cell's highest level, moved by r²SCAN's step from its k-point to the true top, and the gap of 1.2 eV is HSE06's by our DFT code. These values leave out spin–orbit coupling, which narrows the ground state's gap by 0.22 eV.", "The defect is neutral at every Fermi level, with no level found in the gap. No positive state was found to be stable in the gap. No negative state was found to be stable in the gap.", "Counting from the valence-band top, the study from r²SCAN+rVV10's energies, in the same gap, has no level in the gap.", "At a charge of 0, it has 4 Sb at 2.65 to 2.70 Å, where In had 4 Sb at 2.78 to 2.82 Å.", "The remaining notes are on the crystal's structure and ground state.", "The crystal lies 15 meV per atom above another structure of this formula, one from Alexandria in space group I-42d."]}, "run_times": {"this_property": ["Our DFT code, r²SCAN single point, 2 runs (4 atoms): 4 s (108 k-points) and 7 s (338 k-points) on 4 vCPUs (AMD EPYC).", "Our DFT code, r²SCAN single point with band energies, 3 runs (4 atoms, 196 k-points): from 6 s (bands at 3 k-points) to 10 s (bands at 98 k-points) on 4 vCPUs (AMD EPYC), summing to 25 s.", "Our DFT code, HSE06 single point (4 atoms, 108 k-points): 15 s on 16 vCPUs (AMD EPYC).", "Our DFT code, r²SCAN DFPT Γ-point phonons, permittivity and Born charges with their ground state (4 atoms, 196 k-points, 9×9×9 k-mesh for the density and further k-points of its own for the field's response): 57 s on 16 vCPUs (AMD EPYC).", "pydefect, finite-size charge corrections, 12 runs: 2 to 3 s each on 4 vCPUs (Intel Xeon), summing to 28 s.", "Its runs, timed or not, include those on the perfect crystal, and the semilocal search for the defect's structures."]}}